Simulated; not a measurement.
{"material": "amorphous Si₇₂La₂₈ oxynitride with 69% N", "nominal_atomic_percent": {"La": 11.75, "N": 40.04, "O": 17.99, "Si": 30.22}, "how_its_cells_were_made": "The learned potential PET-MAD-S 1.6 cooled 6 melts of about 100 atoms (starting temperature 3700 to 4200 K) at 81 to 92 K/ps, with its pressure corrected to DFT's, to 45% of their starting temperature, and then to 300 K in a few ps. VASP, in r²SCAN+rVV10 without spin, then relaxed each glass's atoms and volume at 0 K. Springs kept the hot anions from pairing. So fast a quench leaves more disorder than a real glass has, and the composition may really crystallise or unmix.", "cell": "Number 5 of 6. One cell's values scatter about the glass's.", "atoms_in_the_cell": {"La": 12, "N": 40, "O": 18, "Si": 30}, "structure": {"method": "A learned potential's quench, last relaxed in r²SCAN+rVV10 by our DFT code.", "cubic_cell_side_angstrom": 10.929, "positions_angstrom": {"La": [[2.7, 0.87, 4.9], [4.01, 5.42, 7.46], [6.23, 10.64, 4.11], [2.39, 1.0, 0.46], [10.26, 1.87, 9.16], [0.14, 6.21, 3.21], [7.03, 6.25, 3.03], [10.69, 4.27, 6.1], [9.18, 6.81, 10.24], [5.27, 3.72, 0.13], [3.64, 8.9, 2.41], [1.65, 8.35, 6.29]], "N": [[2.62, 6.47, 2.29], [8.57, 6.07, 6.18], [3.47, 6.73, 5.17], [10.51, 6.66, 8.18], [1.19, 10.21, 1.67], [4.19, 9.33, 5.89], [9.33, 1.84, 3.01], [4.04, 0.2, 3.13], [6.45, 4.81, 7.79], [8.25, 4.2, 1.65], [4.39, 3.35, 6.07], [1.83, 4.66, 4.15], [1.49, 4.51, 8.17], [3.2, 9.86, 8.63], [6.23, 1.88, 7.94], [8.19, 9.03, 3.83], [3.25, 7.95, 0.07], [0.15, 6.73, 5.48], [2.9, 2.62, 2.3], [8.5, 0.18, 8.13], [8.63, 2.87, 7.42], [0.88, 2.21, 4.15], [4.85, 1.51, 0.88], [9.98, 4.09, 10.32], [5.0, 7.66, 9.18], [9.51, 8.89, 6.48], [7.86, 8.25, 8.69], [5.96, 7.24, 6.6], [9.34, 10.22, 1.41], [3.83, 0.86, 7.17], [10.51, 10.58, 4.28], [0.26, 3.84, 1.92], [1.06, 5.9, 10.72], [1.71, 1.64, 8.77], [2.34, 7.15, 8.43], [7.31, 3.49, 9.97], [5.55, 2.4, 3.67], [8.04, 0.23, 5.51], [3.97, 3.24, 8.84], [5.99, 9.94, 7.88]], "O": [[3.82, 5.62, 10.77], [8.97, 1.84, 0.4], [0.22, 0.14, 10.36], [5.5, 8.01, 3.89], [8.66, 7.4, 1.72], [4.55, 4.87, 3.53], [1.38, 10.72, 6.78], [6.46, 4.87, 5.06], [1.73, 3.32, 10.62], [10.63, 8.49, 10.76], [5.98, 6.6, 0.83], [6.71, 0.29, 10.2], [5.4, 9.68, 1.03], [7.12, 0.56, 1.88], [10.09, 1.69, 5.9], [9.57, 4.45, 3.98], [1.92, 9.36, 4.09], [10.62, 8.46, 2.86]], "Si": [[4.8, 7.81, 5.37], [6.26, 8.2, 8.1], [0.49, 4.29, 0.25], [6.99, 5.71, 6.47], [10.4, 1.35, 4.29], [2.5, 6.43, 0.61], [8.65, 9.42, 7.82], [3.28, 8.27, 9.27], [8.73, 0.86, 1.71], [2.27, 3.24, 8.99], [10.83, 9.92, 0.52], [5.23, 3.74, 4.64], [5.96, 0.21, 0.71], [4.42, 10.17, 7.31], [7.22, 3.38, 8.27], [8.63, 1.35, 6.63], [1.58, 3.33, 3.1], [9.04, 8.83, 2.41], [9.5, 3.55, 2.64], [1.07, 6.07, 8.81], [4.82, 7.04, 10.76], [2.33, 0.34, 7.96], [6.78, 0.38, 8.6], [3.13, 5.7, 3.81], [9.83, 7.06, 6.6], [0.64, 9.77, 3.2], [4.63, 2.38, 7.46], [9.08, 9.86, 5.03], [8.56, 3.51, 0.14], [4.39, 1.79, 2.57]]}}, "density": {"method": "The volume that VASP's r²SCAN+rVV10 gave after the learned potential's quench.", "known_error": "It was 4% from the measured density (root mean square) in 45 oxide glasses and dense films.", "g_per_cm3": 4.27}, "thermal_conductivity": {"method": "Calculated by the harmonic theory of Allen and Feldman, in r²SCAN+rVV10 without spin, by our plane-wave PAW DFT code. That relaxed the cell's atoms again at its volume, to 0.003 eV/Å, and found its force constants by perturbation theory, at 500 eV and Γ. They were interpolated to 4×4×4 wavevectors, with the long-ranged forces of the Born charges. A mode's diffusivity sums its couplings to the others by the heat flux, and we gave that sum's delta function a Gaussian's standard deviation of 1.5 meV, which is four spacings of the lower half of the modes. The modes have Bose–Einstein statistics, and the structure is frozen at every temperature. Anharmonicity, the long free paths of sound waves, any electrons' heat and a film's interfaces are left out.", "known_error": "It usually reads low, and it failed its check on films. For about 55 bulk oxide glasses at room temperature, it gave a median 0.8 of the measured value, and 0.65 to 1.1 for eight in ten. About a quarter of those were measured as diffusivities, which we multiplied by our own heat capacities. For 19 oxide and nitride films the median was 0.8 too, but that range was 0.5 to 1.6, and it predicted the changes between one laboratory's films no better than assuming none. In–Zn and In–Ga–Zn oxides read 0.45 to 0.75, and no oxide of Hf or Zr could be checked. Other temperatures are nearly unchecked, and the cold values can be much lower still, as Si₃N₄'s was at 100 K.", "at_300_k_w_per_m_k": 0.799, "along_x_y_and_z_at_300_k_w_per_m_k": [0.764, 0.855, 0.777], "by_temperature_w_per_m_k": {"100 K": 0.348, "150 K": 0.512, "200 K": 0.636, "250 K": 0.729, "300 K": 0.799, "400 K": 0.893, "500 K": 0.95, "600 K": 0.987}}, "dielectric_response": {"method": "Perturbation theory in r²SCAN+rVV10 by our DFT code, on a shifted 2×2×2 mesh, with the ions' part from the harmonic modes at Γ. One soft mode can dominate that part in a cell.", "known_error": "These weren't themselves checked against measurements. In 356 oxide cells both constants were a median 2% above those of a method in VASP, whose static constant erred by about 25% against measured oxides. That one was 1.6 to 1.8 times too high for five of nine films with much La or Zr, and only 0.4 to 0.6 of the four highest measured constants, those of Nb₂O₅, SrTa₂O₆, LaLuO₃ and a bismuth borate.", "electronic_dielectric_constant": 4.28, "static_dielectric_constant": 15.3, "mean_born_charges_e": {"La": 4.09, "N": -2.62, "O": -2.22, "Si": 3.19}}, "run_times": ["r²SCAN+rVV10 relaxation, perturbation theory with a field and Allen–Feldman sums in our DFT code (100 atoms): 426 s on 16 vCPUs (AMD EPYC)."]}